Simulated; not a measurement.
{"formula": "Ba4Mn3TiO12", "space_group": "R-3m", "property": "band gap", "method": {"name": "HSE06, without phonons or spin–orbit coupling", "program": "dft", "known_error": "In our tests on 44 magnetic insulators of 3d metals, HSE06 missed the measured gap, mostly an edge of absorption, by 0.7 eV on average, and was usually too wide."}, "notes": ["Whether the gap is direct is judged in the zone of the magnetic cell, which is twice as large as the crystal's primitive cell and folds its bands.", "Excitations within a partly filled d shell can absorb light far below this gap.", "The remaining notes are on the crystal's structure and ground state.", "r²SCAN+U can choose the wrong magnetic order, or give one to a crystal that really has none."], "values": {"band_gap_eV": 3.61, "gap_type": "direct", "least_direct_gap_eV": 3.61, "sizes_of_the_largest_moments_within_atomic_spheres_μB": {"Mn": 2.62}}, "structure": {"cell": {"a": 5.667, "c": 27.799}, "sites": [["Ba", "6c", 0, 0, 0.2125], ["Ba", "6c", 0, 0, 0.3729], ["Mn", "3a", 0, 0, 0], ["Mn", "6c", 0, 0, 0.0901], ["Ti", "3b", 0, 0, 0.5], ["O", "18h", 0.1471, 0.8529, 0.956], ["O", "18h", 0.1662, 0.8338, 0.1263]], "relaxed_in": "r²SCAN+U (U = 1.7 eV on Mn and 1.4 eV on Ti)", "starting_structure": "a guess, made by putting other elements into another crystal's structure, and relaxing or resizing it with learned potentials"}, "ground_state": {"method": "r²SCAN+U", "program": "dft", "energy_above_hull_meV_per_atom": 0, "band_gap_eV": 2.49, "magnetic_order": "antiferromagnetic"}, "run_times": {"this_property": ["HSE06 single point with band energies (40 atoms, 16 k-points, bands at 3 k-points, spin-polarised): 91 s on 32 vCPUs (AMD EPYC)."]}}